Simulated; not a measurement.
{"formula": "Zr3NiPt2ZnIn2", "space_group": "Amm2", "property": "optical response and colour of a metal", "method": {"name": "r²SCAN", "program": "dft", "known_error": "In our tests on 21 metals, its reflectance near 633 nm missed the measured one by 4 percentage points in the median, but by 19 to 28 in copper, TiN and AuAl₂, and in an earlier test by 38 in VN."}, "notes": ["The spectrum is that of independent particles, without local fields or spin–orbit coupling. The free electrons' damping isn't calculated, but taken as 0.1 eV. The transitions between bands are smeared by 0.1 eV, and their lifetimes, which would smooth peaks and dips, are left out.", "A reflectance is a flat surface's at normal incidence, and the colour is that of its mirror reflection in daylight. They and ε are means over polarisations. The film is free-standing and has that mean ε, and the sunlight is AM1.5G. The sphere is far smaller than the wavelength, and a value for a range is a mean over photon energy.", "The lowest plasmon is taken as the first energy at which ε₁ rises through zero with an ε₂ under 2, or under 5 if that zero is sharp. The strongest peak of energy loss can lie far higher. Over 8 eV ε₁ often grazes zero, so the plasmon can be many eV wide, and another zero could have counted. Its energy hasn't been tested against measurement."], "caution": "Some of these results are doubtful; see the notes after them.", "values": {"unscreened_plasma_energy_of_free_electrons_eV": 3.03, "least_unscreened_plasma_energy_over_polarisations_eV": 0.97, "polarisation_of_plasmon_and_onset": "along a", "lowest_plasmon_eV": 13.78, "interband_onset_eV": null, "reflectance_percent": {"450 nm": 51, "550 nm": 55, "633 nm": 56, "650 nm": 56}, "permittivity_at_633_nm": {"ε1": 5.3, "ε2": 27}, "interband_ε2": {"0.5 eV": 24, "0.75 eV": 28, "1 eV": 29, "1.25 eV": 24, "1.5 eV": 28, "2 eV": 26, "3 eV": 16, "5 eV": 9.8}, "colour_CIELAB": {"L*": 79, "a*": -2, "b*": 3, "C*": 4}, "sunlight_absorbed_by_an_opaque_piece_percent": 44, "daylight_through_a_10_nm_film_percent": 18, "width_of_hyperbolic_range_eV": 0.48, "absorption_of_a_small_sphere_in_water_um2_per_um3": {"400 to 700 nm": 13, "700 to 1350 nm": 3.9}, "mean_interband_ε2_from_800_to_2500_nm": 27}, "structure": {"cell": {"a": 3.461, "b": 12.76, "c": 7.395}, "sites": [["Zr", "2a", 0, 0, 0], ["Zr", "4d", 0, 0.1909, 0.3789], ["Ni", "2a", 0, 0, 0.5592], ["Pt", "4e", 0.5, 0.1661, 0.0879], ["Zn", "2b", 0.5, 0, 0.3214], ["In", "4e", 0.5, 0.125, 0.7126]], "relaxed_in": "r²SCAN", "starting_structure": "a calculated one from the Open Quantum Materials Database"}, "ground_state": {"method": "r²SCAN", "program": "dft", "energy_above_hull_meV_per_atom": 0, "magnetic_order": "none"}, "notes_on_the_results": {"notes": ["The free electrons' plasma energy is 3.03 eV (5.0 along a, 1.0 along b and 1.1 along c). The plasmon is given for light polarised along a, where the crystal conducts best. That polarisation's ε₁ first rises through zero at 1.05 eV, but with an ε₂ of 18 that is too damped to count as a plasmon. The lowest zero that is sharp, or has little loss, is the plasmon at 13.78 eV.", "Up to 8 eV, the mean ε₂ of the transitions between bands has local peaks of 32 at 0.9 eV and 31 at 1.7 eV. For light polarised along a, the ε₂ of the transitions between bands is already over 1 at 0.3 eV, the lowest energy that is looked at, so no onset is given. A clear window, in which it stays under 1 just above the plasmon, is looked for only where the plasmon lies under 5 eV.", "At 633 nm, depending on the polarisation, it reflects 53% along a, 57% along b and 56% along c, a contrast of 4 points.", "The absorption of a small sphere of it in water has no strong, clear peak between 0.5 and 5 eV, but rises to 52 μm² per μm³ by 5 eV. The sphere's plasmon needs ε₁ near −3.5 and a small ε₂.", "From 0.3 eV, the lowest energy that is looked at, to 0.78 eV the crystal is hyperbolic: ε₁ is negative for one polarisation and positive for another, and in both larger in size than ε₂. The loss matters least at 0.52 eV, where ε is −78 + 41i along a, 45 + 25i along b and 51 + 25i along c. Its upper end is set by the negative ε₁, and just beyond it ε is −16 + 17i along a.", "Its free electrons move almost only along one direction. Such a metal often opens a gap by a Peierls distortion, which needs a larger cell or less symmetry than the relaxation allows."]}, "run_times": {"this_property": ["r²SCAN single point with independent-particle optics (9 atoms, 396 k-points, 99-point k-mesh for the optics, 145 bands, k·p interpolation between the k-points): 2.0 min on 4 vCPUs (AMD EPYC)."]}}